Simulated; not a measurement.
{"formula": "AuF3", "space_group": "P6_122", "property": "spin–orbit splittings at the band edges", "method": {"name": "r²SCAN with spin–orbit coupling", "program": "dft", "known_error": "In our tests on 11 semiconductors with no atom heavier than tellurium, r²SCAN's split-off energies were typically 5% under the measured ones (in Carrier and Wei, arXiv:cond-mat/0403409), while its gaps are usually too narrow, and its spin splittings have had only one test against measurement (Sakano et al., arXiv:1205.3005)."}, "notes": ["The bands, and so the gap, were made self-consistent with spin–orbit coupling, with no atom moved.", "Coordinates of k are in the reciprocal axes of the conventional cell.", "The remaining notes are on the crystal's structure and ground state.", "In our tests on compounds of Rh, Ir, Pd, Pt or Au with oxygen or a halogen, the gap in r²SCAN+rVV10 was typically 30 to 50% narrower than HSE06's, which may itself be too wide.", "With spin–orbit coupling a gap in r²SCAN+rVV10 is usually too narrow, so it needn't be nearer the real one than the gap without."], "caution": "Some of these results are doubtful; see the notes after them.", "values": {"r²SCAN_gap_without_the_coupling_eV": 2.05, "r²SCAN_gap_with_the_coupling_eV": 1.92, "valence_top_at": "near k = (0.29, 0.29, 0)", "conduction_bottom_at": "near k = (0.5, 0, 0.08)", "valence_spin_splitting_meV": 21, "conduction_spin_splitting_meV": 14, "conduction_spin_splitting_coefficient_α_eV_Å": 0.22}, "structure": {"cell": {"a": 4.981, "c": 16.574}, "sites": [["Au", "6b", 0.235, 0.47, 0.25], ["F", "6a", 0.1426, 0, 0], ["F", "12c", 0.2214, 0.5414, 0.6623]], "relaxed_in": "r²SCAN+rVV10", "starting_structure": "a calculated one from the Materials Project"}, "ground_state": {"method": "r²SCAN+rVV10", "program": "dft", "energy_above_hull_meV_per_atom": 0, "magnetic_order": "none"}, "notes_on_the_results": {"notes": ["r²SCAN's gap with the coupling, 1.92 eV, is well under HSE06's with spin–orbit coupling, 3.47, which can make the spin splittings many times too large.", "Without the coupling, neither edge is a threefold level that lies clear of the other bands, so no split-off energy is given.", "Spins at the valence edge: the band's two branches lie 21 meV apart. The edge is a valley away from the k-points at which time reversal makes them meet, so it has no linear coefficient. Of such points the band comes nearest to the edge at M, 14 meV lower, near which its branches part by 2αk, with α of 0.27 eV Å along [0 0 1], 0.09 along [0 1 0], and next to nothing at right angles to both.", "Spins at the conduction edge: the band's two branches lie 14 meV apart. The edge lies 0.032 Å⁻¹ from M, where time reversal makes them meet, and 4.3 meV lower than the band there. Near M they part by 2αk, with a linear coefficient α of 0.22 eV Å along [0 0 1], 0.15 along [2 1 0], and 0.09 at right angles to both. The spins point towards the point or away from it, in a radial pattern, one way where k lies along [0 0 1] and the other way where it lies across that. Their component along any one axis makes up at most 59% of their squared length, with each direction of k weighted by its splitting squared. Rashba's pattern makes up 0% of the spins' squared length, with the same weights."]}, "run_times": {"this_property": ["r²SCAN single point, 2 runs (24 atoms): 19 s (50 k-points) and 31 s (192 k-points) on 4 vCPUs (AMD EPYC).", "r²SCAN single point with band energies, 2 runs (24 atoms, 50 k-points): 14 s (bands at 26 k-points) and 18 s (bands at 45 k-points) on 16 vCPUs (AMD EPYC).", "r²SCAN single point with band energies (24 atoms, 50 k-points, bands at 19 k-points): 27 s on 4 vCPUs (AMD EPYC).", "r²SCAN+SOC single point with band energies (24 atoms, 50 k-points, with a search for the band edges over many further k-points): 72 s on 16 vCPUs (AMD EPYC).", "Together these used 33 vCPU-minutes."]}}